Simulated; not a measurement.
{"pair": "Si–Pb", "atomic_numbers": [14, 82], "series": ["Short-range repulsion between Si and another atom", "Short-range repulsion between Pb and another atom"], "about": "The energy of two neutral atoms as they're pushed together, over that of the separate atoms in the same method. It sets how an ion scatters and slows in plasma etching, sputtering and implantation. Each value is that of the lowest electronic state found with the nuclei at rest. A real collision can be too fast to stay in that state, and can eject electrons, and in a solid the neighbours change the last few eV.", "method": "All-electron calculations in PySCF, spin-unrestricted, with scalar relativity (spin-free X2C), Gaussian nuclei, density fitting and no spin–orbit coupling. The basis is Dyall's uncontracted all-electron triple-zeta one, to which we added even-tempered diffuse functions, and d and f functions in its gaps. It has no counterpoise correction. Of the functionals, r²SCAN is the main one, and only ωB97M-V has a term for dispersion.", "search": "At each distance r²SCAN searched the spins and the numbers of filled σ, π, δ and φ orbitals, in the like double-zeta basis, with real orbitals and the symmetry C2v. It moved one electron at a time, tried the neighbouring distances' configurations and orbitals, and tried opposite spins on the two atoms. The other methods ranked up to twelve of its configurations within 2 eV of its lowest, in that basis. Its own lowest few and each of theirs were then run in the triple-zeta basis, where each method gives its lowest. They all start from r²SCAN's orbitals, so they can miss a state that it puts higher or lacks, as where Hartree–Fock would part the two spins further, or slide into another of the same symmetry. No solution's stability was tested, so one may be a saddle point, and too high. For each free atom, up to eight within 2 eV were run in every method. A d-block atom was also run from every high-spin filling of its s and d orbitals, and of their hybrids. Under about 100 eV, Hartree–Fock then made a like search of its own for the pair, and gives the lower of its two results. MP2 and CCSD(T) weren't run on that search's states.", "correlated_methods": "CCSD(T) is unrestricted MP2 in the triple-zeta basis, plus the difference between CCSD(T) and MP2 in the double-zeta one, without its highest empty orbitals. For the pair it's the lowest over the configurations that are lowest in r²SCAN, ωB97M-V or MP2. A run with an amplitude over 0.6 has broken down, and isn't counted, for the pair or for an atom. CCSD(T) also needs the same Hartree–Fock determinant in both bases. So under 100 eV it isn't given where a jump in the difference between their MP2 correlation energies suggests otherwise, as at about 0.2% of points. MP2 and CCSD(T) correlate the outer 18 of the 96 electrons, and are given only at distances where a gap still lies between those and the rest. In MP2 tests of four heavy pairs that freeze shallow shells, that raised the repulsion by up to 4% at 20 to 110 eV, and by up to 16% at a few eV.", "formulas": "ZBL, Kr–C and Molière aren't calculations of this pair. They're the general screened Coulomb formulas that simulators of sputtering and implantation use, with the last two on Firsov's screening length, as in SDTrimSP's manual (Mutzke et al., report IPP 2019-02).", "numerical_checks": "A sample of 89 pairs was searched again, about twice as widely. Atoms with open d shells are the hardest to search, and there is one such atom in 39 of those pairs, and two in 14. Of the sample's 1845 distances, the second search was over 0.05 eV lower at 5 (at worst by 0.08 eV, for Mg–La at 2.2 Å, or 4% of its energy of 2.11 eV), and the first at 4 (at worst by 0.12 eV, for Br–Zr at 2 Å, or 7.1% of its energy of -1.67 eV). At 24 test geometries of 12 pairs, a much finer grid, exact integrals on the same density, and dropping fewer nearly dependent functions each moved r²SCAN's repulsion by at most 0.004 eV, and at most 0.7%.", "lab_check": "This sort of pair hasn't been checked against measurements, which we have only for pairs of noble gases. Pairs of noble gases missed our check against 26 curves of 14 pairs, which were fitted to the scattering of fast beams between 1954 and 1974, and mostly come from one review (Leonas, Sov. Phys. Usp. 15, 266 (1973)). At the middles of those curves, from 0.4 to 78 eV, r²SCAN's closest approach is off by a mean 5.4% (the mark was 5%, the signed mean is +3.7% and the worst 13%), CCSD(T)'s by 5.4% and the ZBL formula's by 9.7%. In its changes between pairs, of a mean 0.61 Å, r²SCAN is off by 21% (the mark was a third), with the right sign in 219 of the 222 over 0.1 Å.", "doubts": ["All the methods lack spin–orbit coupling, which is strong in Pb. In rough tests of six pairs with W, Pt, Pb or Bi (smeared r²SCAN without spin, in the double-zeta basis), it raised the repulsion by 8 to 48% at 2 to 5 eV, and moved it by up to 5% near 35 eV, and by at most 0.6% over 200 eV. So the last few eV are probably too low, and the free atom's spin needn't be the real one's.", "Some of these results are doubtful; see the notes after them."], "free_atoms_in_r²SCAN": {"Si": {"spin": 2, "highest_filled_level_eV": -4.9}, "Pb": {"spin": 2, "highest_filled_level_eV": -4.2}}, "energies_eV": [{"distance_Å": 0.25, "r²SCAN": 10677.4, "LDA": 10658.6, "PBE0": 10673.5, "ωB97M-V": 10676.9, "Hartree–Fock": 10688.3, "ZBL": 11400.9, "Kr–C": 10571.7, "Molière": 10734.0}, {"distance_Å": 0.3, "r²SCAN": 6864.3, "LDA": 6847.9, "PBE0": 6860.7, "ωB97M-V": 6863.6, "Hartree–Fock": 6872.9, "ZBL": 7344.6, "Kr–C": 6800.2, "Molière": 7194.8}, {"distance_Å": 0.35, "r²SCAN": 4641.0, "LDA": 4626.5, "PBE0": 4638.0, "ωB97M-V": 4640.8, "Hartree–Fock": 4649.1, "ZBL": 4942.2, "Kr–C": 4559.0, "Molière": 5042.9}, {"distance_Å": 0.4, "r²SCAN": 3244.9, "LDA": 3232.2, "PBE0": 3242.6, "ωB97M-V": 3245.0, "Hartree–Fock": 3252.6, "ZBL": 3440.7, "Kr–C": 3155.5, "Molière": 3645.7}, {"distance_Å": 0.45, "r²SCAN": 2317.0, "LDA": 2306.4, "PBE0": 2315.1, "ωB97M-V": 2317.3, "Hartree–Fock": 2323.1, "ZBL": 2461.6, "Kr–C": 2241.0, "Molière": 2694.4}, {"distance_Å": 0.5, "r²SCAN": 1688.4, "LDA": 1679.4, "PBE0": 1686.9, "ωB97M-V": 1688.8, "Hartree–Fock": 1693.8, "MP2": 1691.9, "CCSD(T)": 1692.1, "ZBL": 1800.8, "Kr–C": 1625.8, "Molière": 2023.9}, {"distance_Å": 0.6, "r²SCAN": 956.5, "LDA": 948.9, "PBE0": 955.4, "ωB97M-V": 956.6, "Hartree–Fock": 961.7, "MP2": 959.3, "CCSD(T)": 959.5, "ZBL": 1015.2, "Kr–C": 900.8, "Molière": 1181.9}, {"distance_Å": 0.7, "r²SCAN": 578.3, "LDA": 571.9, "PBE0": 577.6, "ωB97M-V": 578.4, "Hartree–Fock": 584.2, "MP2": 581.1, "CCSD(T)": 581.4, "ZBL": 603.2, "Kr–C": 526.1, "Molière": 712.3}, {"distance_Å": 0.8, "r²SCAN": 355.5, "LDA": 350.4, "PBE0": 355.1, "ωB97M-V": 355.6, "Hartree–Fock": 360.8, "MP2": 357.6, "CCSD(T)": 358.1, "ZBL": 372.5, "Kr–C": 319.5, "Molière": 438.8}, {"distance_Å": 0.9, "r²SCAN": 219.8, "LDA": 215.8, "PBE0": 219.5, "ωB97M-V": 219.9, "Hartree–Fock": 223.9, "MP2": 220.8, "CCSD(T)": 221.4, "ZBL": 237.2, "Kr–C": 199.6, "Molière": 274.7}, {"distance_Å": 1.0, "r²SCAN": 138.1, "LDA": 135.0, "PBE0": 138.0, "ωB97M-V": 138.2, "Hartree–Fock": 141.6, "MP2": 138.5, "CCSD(T)": 139.1, "ZBL": 154.8, "Kr–C": 127.5, "Molière": 174.1}, {"distance_Å": 1.1, "r²SCAN": 88.51, "LDA": 85.89, "PBE0": 88.51, "ωB97M-V": 88.58, "Hartree–Fock": 91.66, "MP2": 88.57, "CCSD(T)": 89.16, "ZBL": 103.3, "Kr–C": 82.72, "Molière": 111.5}, {"distance_Å": 1.2, "r²SCAN": 57.58, "LDA": 55.32, "PBE0": 57.64, "ωB97M-V": 57.65, "Hartree–Fock": 60.61, "MP2": 57.46, "CCSD(T)": 58.07, "ZBL": 70.2, "Kr–C": 54.36, "Molière": 72.01}, {"distance_Å": 1.3, "r²SCAN": 37.67, "LDA": 35.66, "PBE0": 37.77, "ωB97M-V": 37.74, "Hartree–Fock": 40.67, "MP2": 37.46, "CCSD(T)": 38.07, "ZBL": 48.56, "Kr–C": 36.07, "Molière": 46.83}, {"distance_Å": 1.4, "r²SCAN": 24.5, "LDA": 22.66, "PBE0": 24.61, "ωB97M-V": 24.57, "Hartree–Fock": 27.49, "MP2": 24.23, "CCSD(T)": 24.84, "ZBL": 34.12, "Kr–C": 24.12, "Molière": 30.63}, {"distance_Å": 1.5, "r²SCAN": 15.61, "LDA": 13.92, "PBE0": 15.73, "ωB97M-V": 15.69, "Hartree–Fock": 18.59, "MP2": 15.3, "CCSD(T)": 15.9, "ZBL": 24.32, "Kr–C": 16.23, "Molière": 20.14}, {"distance_Å": 1.6, "r²SCAN": 9.566, "LDA": 7.988, "PBE0": 9.681, "ωB97M-V": 9.664, "Hartree–Fock": 12.53, "MP2": 9.226, "CCSD(T)": 9.795, "ZBL": 17.57, "Kr–C": 10.98, "Molière": 13.3}, {"distance_Å": 1.8, "r²SCAN": 2.704, "LDA": 1.309, "PBE0": 2.811, "ωB97M-V": 2.837, "Hartree–Fock": 5.487, "MP2": 2.317, "CCSD(T)": 2.811, "ZBL": 9.501, "Kr–C": 5.091, "Molière": 5.867}, {"distance_Å": 2.0, "r²SCAN": -0.448, "LDA": -1.506, "PBE0": -0.34, "ωB97M-V": -0.219, "Hartree–Fock": 1.649, "MP2": -0.649, "CCSD(T)": -0.253, "ZBL": 5.343, "Kr–C": 2.392, "Molière": 2.62}, {"distance_Å": 2.2, "r²SCAN": -2.011, "LDA": -2.867, "PBE0": -1.904, "ωB97M-V": -1.737, "Hartree–Fock": -0.016, "MP2": -1.911, "CCSD(T)": -1.755, "ZBL": 3.099, "Kr–C": 1.136, "Molière": 1.182}], "closest_approach": {"about": "The turning point of a head-on collision with that energy in the centre-of-mass frame, by interpolating each method's energies.", "values": [{"energy_eV": 1, "distance_Å": {"r²SCAN": 1.89, "LDA": 1.816, "PBE0": 1.897, "ωB97M-V": 1.902, "Hartree–Fock": 2.043, "MP2": 1.869, "CCSD(T)": 1.899, "ZBL": 2.644, "Kr–C": 2.234, "Molière": 2.242}, "formulas'_errors_in_%_of_r²SCAN's_distance": {"ZBL": 39.9, "Kr–C": 18.2, "Molière": 18.6}, "of_the_methods_but_Hartree–Fock": {"spread_in_%_of_r²SCAN's_distance": 4.6, "against_ZBL": "all stop the atoms closer together"}}, {"energy_eV": 3, "distance_Å": {"r²SCAN": 1.787, "LDA": 1.731, "PBE0": 1.792, "ωB97M-V": 1.793, "Hartree–Fock": 1.918, "MP2": 1.77, "CCSD(T)": 1.792, "ZBL": 2.212, "Kr–C": 1.94, "Molière": 1.966}, "formulas'_errors_in_%_of_r²SCAN's_distance": {"ZBL": 23.8, "Kr–C": 8.5, "Molière": 10.0}, "of_the_methods_but_Hartree–Fock": {"spread_in_%_of_r²SCAN's_distance": 3.5, "against_ZBL": "all stop the atoms closer together"}}, {"energy_eV": 10, "distance_Å": {"r²SCAN": 1.591, "LDA": 1.561, "PBE0": 1.594, "ωB97M-V": 1.593, "Hartree–Fock": 1.657, "MP2": 1.585, "CCSD(T)": 1.596, "ZBL": 1.783, "Kr–C": 1.624, "Molière": 1.669}, "formulas'_errors_in_%_of_r²SCAN's_distance": {"ZBL": 12.0, "Kr–C": 2.1, "Molière": 4.9}, "of_the_methods_but_Hartree–Fock": {"spread_in_%_of_r²SCAN's_distance": 2.2, "against_ZBL": "all stop the atoms closer together"}}, {"energy_eV": 30, "distance_Å": {"r²SCAN": 1.353, "LDA": 1.339, "PBE0": 1.354, "ωB97M-V": 1.354, "Hartree–Fock": 1.378, "MP2": 1.351, "CCSD(T)": 1.356, "ZBL": 1.438, "Kr–C": 1.346, "Molière": 1.405}, "formulas'_errors_in_%_of_r²SCAN's_distance": {"ZBL": 6.2, "Kr–C": -0.6, "Molière": 3.8}, "of_the_methods_but_Hartree–Fock": {"spread_in_%_of_r²SCAN's_distance": 1.3, "against_ZBL": "all stop the atoms closer together"}}, {"energy_eV": 100, "distance_Å": {"r²SCAN": 1.072, "LDA": 1.066, "PBE0": 1.072, "ωB97M-V": 1.072, "Hartree–Fock": 1.08, "MP2": 1.072, "CCSD(T)": 1.074, "ZBL": 1.108, "Kr–C": 1.056, "Molière": 1.125}, "formulas'_errors_in_%_of_r²SCAN's_distance": {"ZBL": 3.4, "Kr–C": -1.5, "Molière": 4.9}, "of_the_methods_but_Hartree–Fock": {"spread_in_%_of_r²SCAN's_distance": 0.7, "against_ZBL": "all stop the atoms closer together"}}, {"energy_eV": 300, "distance_Å": {"r²SCAN": 0.835, "LDA": 0.832, "PBE0": 0.835, "ωB97M-V": 0.835, "Hartree–Fock": 0.838, "MP2": 0.836, "CCSD(T)": 0.837, "ZBL": 0.847, "Kr–C": 0.813, "Molière": 0.881}, "formulas'_errors_in_%_of_r²SCAN's_distance": {"ZBL": 1.4, "Kr–C": -2.6, "Molière": 5.5}, "of_the_methods_but_Hartree–Fock": {"spread_in_%_of_r²SCAN's_distance": 0.6, "against_ZBL": "all stop the atoms closer together"}}, {"energy_eV": 1000, "distance_Å": {"r²SCAN": 0.592, "LDA": 0.59, "PBE0": 0.591, "ωB97M-V": 0.592, "Hartree–Fock": 0.593, "MP2": 0.592, "CCSD(T)": 0.592, "ZBL": 0.603, "Kr–C": 0.582, "Molière": 0.632}, "formulas'_errors_in_%_of_r²SCAN's_distance": {"ZBL": 1.9, "Kr–C": -1.7, "Molière": 6.9}, "of_the_methods_but_Hartree–Fock": {"spread_in_%_of_r²SCAN's_distance": 0.3, "against_ZBL": "all stop the atoms closer together"}}, {"energy_eV": 3000, "distance_Å": {"r²SCAN": 0.4114, "LDA": 0.4108, "PBE0": 0.4113, "ωB97M-V": 0.4114, "Hartree–Fock": 0.4117, "ZBL": 0.42, "Kr–C": 0.4072, "Molière": 0.4319}, "formulas'_errors_in_%_of_r²SCAN's_distance": {"ZBL": 2.1, "Kr–C": -1.0, "Molière": 5.0}, "of_the_methods_but_Hartree–Fock": {"spread_in_%_of_r²SCAN's_distance": 0.1, "against_ZBL": "all stop the atoms closer together"}}]}, "momentum_transfer_cross_section": {"about": "The classical scattering integral of 1 − cos θ over the impact area, at that energy in the centre-of-mass frame, by our own quadrature. A calculated curve counts only where it's positive, so the pair's attraction is left out. The nuclear stopping is the energy that the moving atom loses to one at rest, integrated over the impact area, and so is that area times half its loss in a head-on collision. It's for the elements' mean masses, and leaves out electronic stopping.", "values": [{"energy_eV": 100, "area_Å²": {"r²SCAN": 4.22, "LDA": 4.16, "PBE0": 4.22, "ωB97M-V": 4.22, "Hartree–Fock": 4.28, "MP2": 4.22, "CCSD(T)": 4.23, "ZBL": 4.52, "Kr–C": 4.07, "Molière": 4.55}, "formulas'_errors_in_%_of_r²SCAN's_area": {"ZBL": 7.1, "Kr–C": -3.4, "Molière": 8.0}, "nuclear_stopping": {"Si on Pb": {"energy_in_the_laboratory_eV": 114, "eV_Å²": {"r²SCAN": 101.0, "ZBL": 108.0}}, "Pb on Si": {"energy_in_the_laboratory_eV": 838, "eV_Å²": {"r²SCAN": 742.0, "ZBL": 795.0}}}}, {"energy_eV": 300, "area_Å²": {"r²SCAN": 2.61, "LDA": 2.59, "PBE0": 2.61, "ωB97M-V": 2.61, "Hartree–Fock": 2.63, "MP2": 2.62, "CCSD(T)": 2.62, "ZBL": 2.71, "Kr–C": 2.49, "Molière": 2.89}, "formulas'_errors_in_%_of_r²SCAN's_area": {"ZBL": 3.7, "Kr–C": -4.7, "Molière": 10.6}, "nuclear_stopping": {"Si on Pb": {"energy_in_the_laboratory_eV": 341, "eV_Å²": {"r²SCAN": 187.0, "ZBL": 194.0}}, "Pb on Si": {"energy_in_the_laboratory_eV": 2513, "eV_Å²": {"r²SCAN": 1380.0, "ZBL": 1430.0}}}}, {"energy_eV": 1000, "area_Å²": {"r²SCAN": 1.39, "LDA": 1.39, "PBE0": 1.39, "ωB97M-V": 1.39, "Hartree–Fock": 1.4, "MP2": 1.4, "CCSD(T)": 1.4, "ZBL": 1.43, "Kr–C": 1.33, "Molière": 1.57}, "formulas'_errors_in_%_of_r²SCAN's_area": {"ZBL": 2.4, "Kr–C": -4.9, "Molière": 12.8}, "nuclear_stopping": {"Si on Pb": {"energy_in_the_laboratory_eV": 1136, "eV_Å²": {"r²SCAN": 333.0, "ZBL": 341.0}}, "Pb on Si": {"energy_in_the_laboratory_eV": 8378, "eV_Å²": {"r²SCAN": 2460.0, "ZBL": 2510.0}}}}, {"energy_eV": 3000, "area_Å²": {"r²SCAN": 0.698, "LDA": 0.695, "PBE0": 0.697, "ωB97M-V": 0.698, "Hartree–Fock": 0.699, "ZBL": 0.725, "Kr–C": 0.679, "Molière": 0.788}, "formulas'_errors_in_%_of_r²SCAN's_area": {"ZBL": 3.9, "Kr–C": -2.7, "Molière": 12.9}, "nuclear_stopping": {"Si on Pb": {"energy_in_the_laboratory_eV": 3407, "eV_Å²": {"r²SCAN": 500.0, "ZBL": 519.0}}, "Pb on Si": {"energy_in_the_laboratory_eV": 25133, "eV_Å²": {"r²SCAN": 3690.0, "ZBL": 3830.0}}}}]}, "electronic_states": {"about": "In r²SCAN. The screening is the energy as a share of the bare nuclei's repulsion. The spin is the excess of electrons with one spin over those with the other, or 2S. Where S² is well over S(S + 1), the determinant mixes several spin states, and its spin needn't be the true ground state's. Other methods' spins are given where their lowest configuration's differs. A dipole is positive if the second atom's end is. The next configuration's energy is over the lowest's, and is given only where one that was run lies within 1 eV. It has to differ in its numbers of σ, π, δ or φ electrons, or of doubly filled orbitals.", "values": [{"distance_Å": 0.25, "screening": 0.161, "electrons": "35 σ, 40 π, 17 δ, 4 φ", "spin": 2, "S²": 2.01, "highest_filled_level_eV": -2.47, "dipole_D": 0.13, "spin_in_other_methods": {"ωB97M-V": 0, "Hartree–Fock": 0}, "next_configuration_eV": 0.5, "starts_tried": 15}, {"distance_Å": 0.3, "screening": 0.125, "electrons": "36 σ, 40 π, 16 δ, 4 φ", "spin": 0, "S²": 0.0, "highest_filled_level_eV": -3.43, "dipole_D": 4.8, "next_configuration_eV": 0.15, "starts_tried": 14}, {"distance_Å": 0.35, "screening": 0.0983, "electrons": "35 σ, 40 π, 17 δ, 4 φ", "spin": 2, "S²": 2.0, "highest_filled_level_eV": -1.71, "dipole_D": 2.25, "spin_in_other_methods": {"LDA": 0, "PBE0": 0, "ωB97M-V": 0, "Hartree–Fock": 0}, "next_configuration_eV": 0.19, "starts_tried": 14}, {"distance_Å": 0.4, "screening": 0.0785, "electrons": "35 σ, 40 π, 17 δ, 4 φ", "spin": 2, "S²": 2.0, "highest_filled_level_eV": -1.62, "dipole_D": 2.82, "spin_in_other_methods": {"LDA": 0, "PBE0": 0, "ωB97M-V": 0, "Hartree–Fock": 0}, "next_configuration_eV": 0.31, "starts_tried": 15}, {"distance_Å": 0.45, "screening": 0.0631, "electrons": "35 σ, 41 π, 16 δ, 4 φ", "spin": 2, "S²": 2.0, "highest_filled_level_eV": -2.58, "dipole_D": 0.83, "spin_in_other_methods": {"LDA": 0, "ωB97M-V": 0}, "next_configuration_eV": 0.33, "starts_tried": 18}, {"distance_Å": 0.5, "screening": 0.0511, "electrons": "35 σ, 41 π, 16 δ, 4 φ", "spin": 2, "S²": 2.0, "highest_filled_level_eV": -2.59, "dipole_D": 0.14, "spin_in_other_methods": {"LDA": 0}, "next_configuration_eV": 0.36, "starts_tried": 17}, {"distance_Å": 0.6, "screening": 0.0347, "electrons": "36 σ, 40 π, 16 δ, 4 φ", "spin": 2, "S²": 2.01, "highest_filled_level_eV": -2.12, "dipole_D": -0.43, "spin_in_other_methods": {"LDA": 0, "PBE0": 0, "ωB97M-V": 0, "CCSD(T)": 0}, "next_configuration_eV": 0.03, "starts_tried": 12}, {"distance_Å": 0.7, "screening": 0.0245, "electrons": "36 σ, 40 π, 16 δ, 4 φ", "spin": 0, "S²": 0.0, "highest_filled_level_eV": -3.58, "dipole_D": -1.81, "next_configuration_eV": 0.88, "starts_tried": 9}, {"distance_Å": 0.8, "screening": 0.0172, "electrons": "36 σ, 40 π, 16 δ, 4 φ", "spin": 0, "S²": 0.0, "highest_filled_level_eV": -6.53, "dipole_D": -0.94, "starts_tried": 5}, {"distance_Å": 0.9, "screening": 0.012, "electrons": "36 σ, 40 π, 16 δ, 4 φ", "spin": 0, "S²": 0.0, "highest_filled_level_eV": -7.62, "dipole_D": 0.0, "starts_tried": 5}, {"distance_Å": 1.0, "screening": 0.00836, "electrons": "36 σ, 40 π, 16 δ, 4 φ", "spin": 0, "S²": 0.0, "highest_filled_level_eV": -7.09, "dipole_D": 0.26, "starts_tried": 5}, {"distance_Å": 1.1, "screening": 0.00589, "electrons": "36 σ, 40 π, 16 δ, 4 φ", "spin": 0, "S²": 0.0, "highest_filled_level_eV": -6.78, "dipole_D": 0.34, "starts_tried": 5}, {"distance_Å": 1.2, "screening": 0.00418, "electrons": "36 σ, 40 π, 16 δ, 4 φ", "spin": 0, "S²": 0.0, "highest_filled_level_eV": -6.56, "dipole_D": 0.4, "starts_tried": 12}, {"distance_Å": 1.3, "screening": 0.00296, "electrons": "36 σ, 40 π, 16 δ, 4 φ", "spin": 0, "S²": 0.0, "highest_filled_level_eV": -6.39, "dipole_D": 0.48, "starts_tried": 13}, {"distance_Å": 1.4, "screening": 0.00207, "electrons": "36 σ, 40 π, 16 δ, 4 φ", "spin": 0, "S²": 0.0, "highest_filled_level_eV": -6.23, "dipole_D": 0.57, "starts_tried": 14}, {"distance_Å": 1.5, "screening": 0.00142, "electrons": "36 σ, 40 π, 16 δ, 4 φ", "spin": 0, "S²": 0.0, "highest_filled_level_eV": -6.07, "dipole_D": 0.65, "starts_tried": 16}, {"distance_Å": 1.6, "screening": 0.000926, "electrons": "36 σ, 40 π, 16 δ, 4 φ", "spin": 0, "S²": 0.0, "highest_filled_level_eV": -5.92, "dipole_D": 0.73, "starts_tried": 16}, {"distance_Å": 1.8, "screening": 0.000294, "electrons": "36 σ, 40 π, 16 δ, 4 φ", "spin": 0, "S²": 0.0, "highest_filled_level_eV": -5.6, "dipole_D": 0.86, "spin_in_other_methods": {"Hartree–Fock": 2}, "next_configuration_eV": 0.55, "starts_tried": 17}, {"distance_Å": 2.0, "screening": -5.42e-05, "electrons": "37 σ, 39 π, 16 δ, 4 φ", "spin": 2, "S²": 2.01, "highest_filled_level_eV": -5.24, "dipole_D": 0.82, "spin_in_other_methods": {"LDA": 0, "MP2": 0, "CCSD(T)": 0}, "next_configuration_eV": 0.21, "starts_tried": 31}, {"distance_Å": 2.2, "screening": -0.000268, "electrons": "37 σ, 39 π, 16 δ, 4 φ", "spin": 2, "S²": 2.01, "highest_filled_level_eV": -4.91, "dipole_D": 1.05, "next_configuration_eV": 0.43, "starts_tried": 27}]}, "convergence_with_the_basis": [{"distance_Å": 0.4, "r²SCAN_eV": {"double_zeta": 3276.0, "triple_zeta": 3244.9, "quadruple_zeta": 3241.3}, "triple_over_quadruple_in_%": 0.1}, {"distance_Å": 0.8, "r²SCAN_eV": {"double_zeta": 359.9, "triple_zeta": 355.5, "quadruple_zeta": 354.9}, "triple_over_quadruple_in_%": 0.2}, {"distance_Å": 1.4, "r²SCAN_eV": {"double_zeta": 25.09, "triple_zeta": 24.5, "quadruple_zeta": 24.41}, "triple_over_quadruple_in_%": 0.4}, {"distance_Å": 1.8, "r²SCAN_eV": {"double_zeta": 2.901, "triple_zeta": 2.704, "quadruple_zeta": 2.67}, "triple_over_quadruple_in_%": 1.2}], "against_VASP": {"about": "How close VASP's PAW files can come. These are other runs than those above: r²SCAN without spin and with Fermi smearing of 0.3 eV, for the pair and its atoms, so that both codes treat spin and occupations alike. The values are free energies. VASP had its PBE-made files, a cubic box of 11 Å and the stated cutoff. Its error is against PySCF with all electrons, and includes those of its frozen cores, its overlapping spheres, its cutoff and its box, and that of PySCF's basis. The box's reached 3.5% in tests with Cs, at 3 eV. VASP's error is given as a percentage only where the all-electron repulsion is over 3 eV. A null is a run that didn't converge or finish, as VASP's may not where its spheres overlap far.", "values": [{"distance_Å": 0.9, "all_electrons_eV": 219.7, "VASP_eV": {"Si and Pb at 400 eV": 103.4, "Si and Pb_d at 400 eV": 134.3, "Si_sv_GW and Pb_sv_GW at 900 eV": 258.4}, "error_in_%": {"Si and Pb at 400 eV": -52.9, "Si and Pb_d at 400 eV": -38.9, "Si_sv_GW and Pb_sv_GW at 900 eV": 17.6}}, {"distance_Å": 1.0, "all_electrons_eV": 138.0, "VASP_eV": {"Si and Pb at 400 eV": 78.34, "Si and Pb_d at 400 eV": 97.03, "Si_sv_GW and Pb_sv_GW at 900 eV": 157.8}, "error_in_%": {"Si and Pb at 400 eV": -43.2, "Si and Pb_d at 400 eV": -29.7, "Si_sv_GW and Pb_sv_GW at 900 eV": 14.3}}, {"distance_Å": 1.1, "all_electrons_eV": 88.42, "VASP_eV": {"Si and Pb at 400 eV": 58.82, "Si and Pb_d at 400 eV": 70.34, "Si_sv_GW and Pb_sv_GW at 900 eV": 97.43}, "error_in_%": {"Si and Pb at 400 eV": -33.5, "Si and Pb_d at 400 eV": -20.5, "Si_sv_GW and Pb_sv_GW at 900 eV": 10.2}}, {"distance_Å": 1.2, "all_electrons_eV": 57.49, "VASP_eV": {"Si and Pb at 400 eV": 43.59, "Si and Pb_d at 400 eV": 50.58, "Si_sv_GW and Pb_sv_GW at 900 eV": 61.23}, "error_in_%": {"Si and Pb at 400 eV": -24.2, "Si and Pb_d at 400 eV": -12.0, "Si_sv_GW and Pb_sv_GW at 900 eV": 6.5}}, {"distance_Å": 1.3, "all_electrons_eV": 37.59, "VASP_eV": {"Si and Pb at 400 eV": 31.64, "Si and Pb_d at 400 eV": 35.52, "Si_sv_GW and Pb_sv_GW at 900 eV": 38.98}, "error_in_%": {"Si and Pb at 400 eV": -15.8, "Si and Pb_d at 400 eV": -5.5, "Si_sv_GW and Pb_sv_GW at 900 eV": 3.7}}, {"distance_Å": 1.4, "all_electrons_eV": 24.41, "VASP_eV": {"Si and Pb at 400 eV": 22.28, "Si and Pb_d at 400 eV": 24.05, "Si_sv_GW and Pb_sv_GW at 900 eV": 24.96}, "error_in_%": {"Si and Pb at 400 eV": -8.7, "Si and Pb_d at 400 eV": -1.5, "Si_sv_GW and Pb_sv_GW at 900 eV": 2.3}}, {"distance_Å": 1.5, "all_electrons_eV": 15.51, "VASP_eV": {"Si and Pb at 400 eV": 15.04, "Si and Pb_d at 400 eV": 15.57, "Si_sv_GW and Pb_sv_GW at 900 eV": 15.81}, "error_in_%": {"Si and Pb at 400 eV": -3.0, "Si and Pb_d at 400 eV": 0.4, "Si_sv_GW and Pb_sv_GW at 900 eV": 1.9}}, {"distance_Å": 1.6, "all_electrons_eV": 9.433, "VASP_eV": {"Si and Pb at 400 eV": 9.594, "Si and Pb_d at 400 eV": 9.531, "Si_sv_GW and Pb_sv_GW at 900 eV": 9.608}, "error_in_%": {"Si and Pb at 400 eV": 1.7, "Si and Pb_d at 400 eV": 1.0, "Si_sv_GW and Pb_sv_GW at 900 eV": 1.9}}, {"distance_Å": 1.8, "all_electrons_eV": 2.412, "VASP_eV": {"Si and Pb at 400 eV": 2.783, "Si and Pb_d at 400 eV": 2.426, "Si_sv_GW and Pb_sv_GW at 900 eV": 2.464}}, {"distance_Å": 2.0, "all_electrons_eV": -0.879, "VASP_eV": {"Si and Pb at 400 eV": -0.605, "Si and Pb_d at 400 eV": -0.886, "Si_sv_GW and Pb_sv_GW at 900 eV": -0.859}}, {"distance_Å": 2.2, "all_electrons_eV": -2.355, "VASP_eV": {"Si and Pb at 400 eV": -2.198, "Si and Pb_d at 400 eV": -2.358, "Si_sv_GW and Pb_sv_GW at 900 eV": -2.346}}]}, "notes_on_the_results": {"doubts": ["At 0.6 Å a coupled-cluster amplitude is over 0.25, so one determinant describes the pair poorly, and MP2 and CCSD(T) are less sure there."]}, "run_times": ["a free atom's levels in PySCF, in r²SCAN and then Hartree–Fock, to choose its frozen core, 2 runs (1 atoms): 2 to 9 s each on 16 vCPUs (AMD EPYC).", "all-electron runs of a free atom in PySCF: a search of its configurations in r²SCAN, and then LDA, PBE0, ωB97M-V, Hartree–Fock, MP2 and CCSD(T), 2 runs (1 atoms): 9 to 84 s each on 16 vCPUs (AMD EPYC).", "all-electron runs of the pair at each distance in PySCF: a search of its configurations in r²SCAN, and then LDA, PBE0, ωB97M-V, Hartree–Fock, MP2 and CCSD(T) (2 atoms): 2,323 s on 32 vCPUs (AMD EPYC).", "a search of the pair's configurations, in all-electron Hartree–Fock in PySCF (2 atoms): 1,533 s on 16 vCPUs (AMD EPYC).", "all-electron r²SCAN single points without spin in PySCF, of the pair and its atoms (2 atoms): 132 s on 16 vCPUs (AMD EPYC)."]}